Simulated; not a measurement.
{"material": "amorphous As₄₄Te₃₇S₁₉", "family": "infrared chalcogenide glasses", "design": {"base": "As", "second": "Te", "second_percent": 37, "third": "S", "third_percent": 19, "fourth": null, "fourth_percent": 0}, "nominal_atomic_percent": {"As": 44.0, "S": 19.0, "Te": 37.0}, "method": "One cell of this glass, which learned potentials quenched from the melt and DFT then relaxed. One cell's values scatter about the glass's. The melts were cooled under a load, which was chosen to bring six trial glasses near their measured densities. So fast a quench leaves more disorder than a real glass has, and the composition may really crystallise or unmix. VASP then calculated the cells in r²SCAN+rVV10 at one k-point, without spin. A cell counts as relaxed if no force is over 0.15 eV/Å. A learned potential proposes how the ions follow a strain or a field, and directions in which it slides are pinned. That can leave one cell's modulus a fifth too high. The moduli are Voigt's averages, an upper bound. Neighbours are counted within 0.4 Å of the sum of their covalent radii but not across four-membered rings, and their means are over the atoms. The mean bond length averages each kind of bond's median. The formation energy is from the elements' crystals and molecules, whose runs had their own cutoff and k-meshes, with no correction. The electrons' responses are plain r²SCAN's. The spectrum is of independent electrons on a finer mesh, with the empty bands raised by HSE06's shift. Tauc's line is fitted where α is 100,000 to 400,000 per cm. The index is at 1550 nm, from that spectrum alone. The index leaves out the defects' absorption, below the Tauc gap or under 0.25 eV in r²SCAN. A nearly gapless cell's index can be a fifth from the others'.", "check_against_measurements": {"summary": "Against measurements on chalcogenide films and glasses, this method's mean error, and its root-mean-square error in a change, were: density 3% low and 4% (32 cases, and 1 with no value); Young's modulus 14% low and 20% (32 cases); index 7% high and 11% (18 cases); dielectric constant κ 4% high and 24% (8 cases, and 2 with no value); Tauc gap 22% low and 29% (27 cases). Over amorphous materials of all sorts, they were 1% high and 2% for 50 bond lengths, and 1% high and 13% for 53 coordination numbers. Between like materials the Tauc gap did no better than predicting no change. There were too few cases to judge dielectric constant κ. No formation energy or thermal conductivity was compared.", "properties": {"density": {"bar": "met", "least_change_taken_as_resolved": "10%"}, "Young's modulus": {"bar": "missed, with an error in a change of 20%, against a bar of 13% and 44% for predicting no change", "least_change_taken_as_resolved": "22%"}, "refractive index": {"bar": "missed, with an error in a change of 11%, against a bar of 3.5% and 22% for predicting no change", "least_change_taken_as_resolved": "13%"}, "mean bond length": {"bar": "missed, with an error in a change of 2.7% among films, against a bar of 2% and 22% for predicting no change", "least_change_taken_as_resolved": "4%"}, "mean coordination number": {"bar": "missed, with an error in a change of 13% (15% among films), against a bar of 10% and 69% for predicting no change", "least_change_taken_as_resolved": "17%"}}, "failed": {"Tauc gap, between like materials": "an error in a change of 29%, against a bar of 9% and 24% for predicting no change"}}, "atoms_in_the_cell": {"As": 44, "S": 19, "Te": 37}, "density_g_per_cm3": 4.748, "youngs_modulus_gpa": 18.208, "mean_coordination": 2.5, "mean_bond_length_angstrom": 2.534, "formation_energy_ev_per_atom": 0.064, "refractive_index": 3.773, "tauc_gap_ev": 0.84, "bulk_modulus_gpa": 15.864, "shear_modulus_gpa": 6.957, "hse06_gap_between_levels_at_gamma_ev": 0.526, "failures": ["It gave no response to a field. Its gap in r²SCAN is under 0.25 eV, which is too narrow for a finite field."], "structure_from_the_learned_potential": {"cubic_cell_side_angstrom": 14.241, "positions_angstrom": {"As": [[9.188, 12.006, 12.559], [9.18, 0.681, 9.78], [0.934, 7.383, 0.782], [5.342, 12.13, 9.475], [0.401, 6.152, 4.269], [12.444, 11.527, 0.378], [9.458, 3.151, 5.899], [2.016, 14.121, 0.357], [10.73, 4.386, 0.752], [10.586, 10.9, 6.188], [7.904, 8.082, 11.115], [7.888, 9.961, 8.315], [12.925, 6.898, 13.916], [2.274, 5.601, 7.91], [5.978, 2.689, 5.229], [2.504, 2.486, 7.326], [6.392, 2.671, 7.7], [2.268, 5.574, 11.882], [0.703, 1.981, 0.217], [9.326, 6.308, 14.132], [14.059, 5.252, 11.412], [1.789, 10.699, 5.114], [5.662, 6.406, 13.978], [4.11, 4.31, 5.189], [1.614, 12.479, 10.792], [4.454, 1.166, 8.098], [5.918, 8.818, 3.999], [13.723, 10.517, 12.668], [7.383, 2.463, 12.135], [11.058, 6.909, 4.566], [8.275, 0.512, 4.005], [3.461, 12.504, 7.892], [5.908, 12.022, 13.302], [8.839, 3.121, 10.215], [8.416, 1.598, 1.798], [9.038, 3.912, 2.56], [5.162, 5.302, 3.178], [5.238, 0.905, 0.472], [5.186, 8.991, 6.417], [10.962, 4.372, 8.414], [1.393, 10.451, 1.562], [4.684, 9.936, 13.88], [10.925, 3.386, 11.556], [2.382, 10.644, 9.113]], "S": [[10.136, 2.715, 13.579], [9.409, 5.187, 6.987], [2.1, 3.756, 9.177], [1.67, 11.236, 12.665], [3.475, 0.761, 1.89], [2.352, 7.329, 13.31], [11.136, 2.415, 7.262], [8.64, 9.737, 6.171], [6.276, 2.347, 1.839], [7.248, 11.093, 11.749], [13.335, 4.709, 13.517], [0.581, 9.607, 3.505], [4.451, 10.105, 9.98], [7.786, 7.755, 8.878], [10.727, 3.544, 4.041], [12.757, 6.661, 3.093], [13.487, 7.434, 11.805], [7.456, 5.053, 0.005], [7.813, 0.293, 11.574]], "Te": [[1.487, 5.126, 2.084], [14.24, 11.427, 6.914], [6.859, 12.859, 2.879], [7.72, 0.333, 7.641], [10.797, 14.154, 4.349], [2.148, 7.306, 9.87], [4.397, 0.606, 5.429], [5.673, 6.785, 11.374], [8.595, 11.634, 1.004], [0.489, 1.86, 11.802], [7.27, 6.559, 4.092], [9.86, 8.491, 2.922], [6.862, 8.688, 0.432], [10.555, 9.903, 13.38], [12.238, 1.13, 10.849], [3.945, 11.011, 1.958], [0.459, 12.861, 2.07], [12.317, 8.837, 6.094], [0.785, 2.15, 3.65], [0.346, 13.998, 5.408], [0.478, 0.932, 7.922], [5.106, 2.959, 10.87], [11.529, 13.841, 13.923], [5.176, 11.599, 6.08], [10.746, 11.312, 3.613], [2.607, 8.57, 6.414], [3.863, 7.544, 2.952], [12.8, 1.302, 1.676], [13.2, 5.738, 7.929], [11.649, 8.19, 8.721], [9.836, 6.257, 11.52], [4.276, 13.357, 11.588], [3.875, 2.83, 13.341], [4.903, 5.649, 7.288], [13.938, 3.95, 5.549], [13.123, 11.839, 10.53], [10.154, 10.679, 9.482]]}}, "structure_relaxed_by_dft": {"cubic_cell_side_angstrom": 14.45, "positions_angstrom": {"As": [[9.24, 12.297, 12.871], [9.284, 0.692, 10.008], [0.912, 7.53, 0.761], [5.451, 12.312, 9.624], [0.355, 6.279, 4.271], [12.602, 11.898, 0.065], [9.574, 3.347, 6.021], [2.089, 14.314, 0.306], [10.785, 4.524, 0.83], [10.544, 10.941, 6.298], [7.904, 8.075, 11.311], [8.004, 9.92, 8.493], [13.13, 6.985, 14.148], [2.425, 5.685, 8.123], [6.116, 2.879, 5.466], [2.433, 2.499, 7.484], [6.397, 2.621, 7.944], [2.241, 5.697, 12.065], [0.881, 2.054, 0.27], [9.255, 6.361, 14.442], [14.257, 5.388, 11.593], [2.046, 10.762, 4.987], [5.662, 6.465, 14.174], [4.201, 4.452, 5.58], [1.748, 12.677, 10.846], [4.419, 1.081, 8.046], [6.004, 8.872, 3.927], [13.917, 10.787, 12.568], [7.459, 2.446, 12.308], [11.274, 7.024, 4.653], [8.46, 0.539, 4.115], [3.549, 12.644, 8.007], [5.984, 12.085, 13.54], [8.967, 3.141, 10.43], [8.517, 1.596, 1.864], [9.123, 3.913, 2.631], [5.044, 5.315, 3.377], [5.361, 1.061, 0.381], [5.309, 9.096, 6.38], [11.173, 4.661, 8.471], [1.46, 10.692, 1.498], [4.736, 9.992, 14.06], [11.025, 3.487, 11.832], [2.54, 10.758, 9.234]], "S": [[10.195, 2.854, 13.845], [9.565, 5.397, 7.057], [2.219, 3.793, 9.358], [1.654, 11.381, 12.699], [3.67, 0.564, 1.8], [2.371, 7.472, 13.521], [11.254, 2.64, 7.387], [8.729, 9.581, 6.333], [6.364, 2.329, 1.95], [7.406, 11.22, 12.021], [13.479, 4.782, 13.67], [0.706, 9.76, 3.417], [4.602, 10.262, 10.107], [7.911, 7.716, 9.064], [10.831, 3.561, 4.094], [12.924, 6.853, 3.11], [13.627, 7.555, 12.025], [7.419, 5.057, 14.427], [7.837, 0.266, 11.721]], "Te": [[1.472, 5.275, 2.1], [0.352, 11.652, 6.786], [7.047, 13.081, 3.06], [7.878, 0.412, 7.811], [10.98, 14.216, 4.269], [2.06, 7.408, 10.065], [4.561, 0.741, 5.384], [5.673, 6.801, 11.529], [8.755, 11.921, 1.126], [0.451, 2.003, 12.048], [7.28, 6.578, 4.021], [9.886, 8.449, 3.064], [6.927, 8.721, 0.35], [10.653, 10.206, 13.654], [12.393, 1.105, 11.261], [4.028, 11.099, 1.911], [0.523, 13.108, 2.059], [12.422, 9.016, 6.271], [0.869, 2.297, 3.577], [0.484, 14.221, 5.535], [0.482, 0.801, 8.139], [5.206, 2.945, 11.036], [11.657, 14.197, 14.069], [5.209, 11.72, 6.152], [10.844, 11.357, 3.7], [2.722, 8.641, 6.413], [3.912, 7.613, 2.945], [13.209, 1.556, 1.794], [13.455, 5.859, 7.803], [11.865, 8.283, 8.924], [9.908, 6.32, 11.865], [4.332, 13.407, 11.826], [3.934, 2.98, 13.519], [5.05, 5.831, 7.664], [14.139, 4.025, 5.487], [13.44, 12.151, 10.464], [10.283, 10.571, 9.673]]}}, "run_times": ["melt and quench on a learned NEP in LAMMPS, and an anneal on PET-MAD-S 1.6, 6 runs (100 atoms): 722 to 1,131 s each on 4 vCPUs (AMD EPYC, Intel Xeon).", "r²SCAN+rVV10 relaxation in VASP, 6 runs (100 atoms): 628 to 2,440 s each on 16 vCPUs (AMD EPYC, Intel Xeon).", "r²SCAN response to a field in VASP, with no result, 2 runs: 116 to 177 s each on 16 vCPUs (AMD EPYC).", "r²SCAN+rVV10 elastic constants in VASP, 6 runs (100 atoms): 1,129 to 1,614 s each on 16 vCPUs (AMD EPYC).", "HSE06 levels in VASP, 4 runs (100 atoms): 181 to 226 s each on 16 vCPUs (AMD EPYC, Intel Xeon).", "r²SCAN optical spectrum in VASP, 4 runs (100 atoms): 470 to 962 s each on 16 vCPUs (AMD EPYC, Intel Xeon).", "r²SCAN response to a field in VASP, 2 runs (100 atoms): 1,763 to 3,040 s each on 16 vCPUs (AMD EPYC, Intel Xeon).", "r²SCAN+rVV10 force constants in VASP, 2 runs (100 atoms): 729 to 810 s each on 16 vCPUs (AMD EPYC)."]}